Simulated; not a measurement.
{"formula": "FeMo2Se4", "space_group": "P-1", "property": "Bader charges", "method": {"name": "r²SCAN, with Bader's analysis of the density", "program": "our DFT code", "known_error": "In our tests on over 100 crystals, our DFT code's and VASP's mean charges of an element differed by 0.01 e in the median, and by about 0.3 e at most, in perchlorates, where our DFT code's match a calculation with all the electrons."}, "notes": ["Sites are numbered by element in the order of the structure's list, and are given only where an element's atoms differ by 0.05 e or more.", "A Bader charge is not an oxidation state: in a salt it's usually smaller, and in an alloy it also counts how the atoms share the space.", "Our own script averages the atoms' charges, and gives any maximum of the density on a bond between two like atoms of a non-metal or metalloid to those atoms.", "The remaining notes are on the crystal's structure and ground state.", "r²SCAN puts the magnetic metals Cr, Fe and Co too low in energy beside many of their compounds, so this crystal's energy above the hull may be too high."], "caution": "The crystal's structure or ground state is in some doubt; see the notes after the results.", "structure": {"cell": {"a": 6.612, "b": 6.618, "c": 6.714, "alpha": 92.64, "beta": 93.74, "gamma": 94.28}, "sites": [["Fe", "2i", 0.0538, 0.4078, 0.2408], ["Mo", "2i", 0.0839, 0.7631, 0.446], ["Mo", "2i", 0.2631, 0.463, 0.5926], ["Se", "2i", 0.1115, 0.3042, 0.8905], ["Se", "2i", 0.2313, 0.1348, 0.3735], ["Se", "2i", 0.2626, 0.7933, 0.7885], ["Se", "2i", 0.3679, 0.6172, 0.2646]], "relaxed_in": "r²SCAN", "starting_structure": "a guess, made by putting other elements into another crystal's structure, and relaxing or resizing it with learned potentials"}, "values": {"mean_charges_e": {"Fe": 0.42, "Mo": 0.97, "Se": -0.59}, "charges_of_unlike_sites_e": {"Se1": -0.57, "Se2": -0.64, "Se3": -0.52, "Se4": -0.62}, "mean_basin_volumes_Å3": {"Fe": 10.2, "Mo": 13.6, "Se": 27.1}}, "ground_state": {"method": "r²SCAN", "program": "our DFT code", "energy_above_hull_meV_per_atom": 106, "magnetic_order": "none"}, "notes_on_the_results": {"notes": ["The remaining notes are on the crystal's structure and ground state.", "In r²SCAN, a gap as narrow as this crystal's is often half the real one, or less."]}, "run_times": {"this_property": ["Our DFT code, r²SCAN single point with Bader charges (14 atoms, 144 k-points): 27 s on 16 vCPUs (AMD EPYC)."]}}